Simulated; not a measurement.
{"formula": "Rb2WO4", "space_group": "C2/m", "property": "point defect", "of": {"defect": "Cl on O's site", "site": ["O", "8j", 0.1421, 0.2681, 0.0782]}, "method": {"name": "r²SCAN supercell at one k-point, searched from several starting structures in PBEsol, corrected for its size, and set against HSE06's band edges", "program": "VASP 6.6.1, with our DFT code for the band edges and the permittivity, and pydefect 0.10.1 for the correction"}, "notes": ["A charge more negative than −1 would be unusual for this defect, and isn't counted. Its last electrons may be trapped on the host's atoms beside it. Whether a charge more negative than −1 is stable isn't known, since that turns on an energy that this method can't give.", "Only the nearest neighbours are listed, so longer bonds may be left out. In such a compound of W, HSE06's gap may be too wide as well as too narrow, and the levels' depths err with it. The edges' error also passes into the formation energies of charged states, and of those with a shallow or localised carrier.", "The remaining notes are on the crystal's structure and ground state.", "In a wide-gap oxide of Ti, V, Nb, Ta, Mo or W, the gap in r²SCAN is typically 0 to 15% below the measured edge of absorption, by our tests."], "caution": "Some of these results are doubtful; see the notes after them.", "values": {"host_band_gap_eV": 6.17, "stable_charges": [1, 0, -1], "further_charges_may_be_stable": true, "transition_levels": [{"charges": "+1/0", "above_valence_band_eV": 4.14, "below_conduction_band_eV": 2.03}, {"charges": "0/-1", "above_valence_band_eV": 5.1, "below_conduction_band_eV": 1.07}], "formation_energy_with_fermi_level_at_valence_band_top_eV": {"+1": -1.3, "0": 2.84, "-1": 7.94}, "formation_energy_with_fermi_level_in_mid_gap_eV": 1.78, "growth_for_these_energies": {"favours_the_defect": "most", "chemical_potentials_from_elements_at_0_K_eV": {"Cl": -2.67, "O": -3.25}, "in_equilibrium_with": ["elemental W", "solid Rb₂W₂O₇ from the Materials Project", "solid RbCl from the Materials Project"]}, "unpaired_electrons": {"+1": 0, "0": 1, "-1": 0}, "capture_of_a_carrier": {"charge_before": 0, "captures": "hole", "zero_phonon_line_eV": 4.14, "relaxation_energy_eV": 1.49, "mean_phonon_energy_meV": 48, "huang_rhys_factor": 31.2, "classical_barrier_to_nonradiative_capture_eV": 1.17, "emission_peak_if_radiative_eV": 2.65, "emission_width_at_300_K_eV": 0.74}}, "structure": {"cell": {"a": 12.874, "b": 6.27, "c": 7.874, "beta": 115.82}, "sites": [["Rb", "4i", 0.0104, 0, 0.2368], ["Rb", "4i", 0.3444, 0, 0.2553], ["W", "4i", 0.3257, 0, 0.7774], ["O", "4i", 0.1746, 0, 0.6258], ["O", "4i", 0.4097, 0, 0.6472], ["O", "8j", 0.1421, 0.2681, 0.0782]], "relaxed_in": "r²SCAN", "starting_structure": "a measured one from the Crystallography Open Database"}, "ground_state": {"method": "r²SCAN", "program": "our DFT code", "energy_above_hull_meV_per_atom": 0, "magnetic_order": "none"}, "notes_on_the_results": {"notes": ["Charges from +1 to −3 were calculated, in a supercell of 56 atoms whose images lie 10.1 Å apart. There, at one mean-value k-point, away from Γ, VASP relaxed 19 defect structures with PBEsol, and then, with r²SCAN, the best at each charge that the defect held. A relaxation stops, often at its first step in the second functional, once it is predicted to gain under 4 meV more in the first or 8 meV in the second, and that gain is counted. One that runs out of steps may have up to 50 meV left. The size correction (after Kumagai and Oba) uses a static permittivity of 5.0 to 8.0 by axis. Of three sites it is on the one that is lowest at a charge of +1, by 0.04 and 0.04 eV in PBEsol. Its other charges were started only there, and on another site its levels may differ.", "Aligned by the mean electrostatic potential, HSE06's valence-band top lies 0.71 eV below r²SCAN's, and its conduction-band bottom 0.23 eV above r²SCAN's, whose gap is 5.24 eV with the supercell's settings. These values leave out spin–orbit coupling, which hardly changes the ground state's gap. Unless it is said below, a deep level stays put while those edges move, so its depth changes by that edge's shift.", "At a charge of +1, it has 1 W at 2.27 Å and 2 Rb at 3.16 Å, where O had 1 W at 1.78 Å and 2 Rb at 2.90 to 2.93 Å. At a charge of 0, with one unpaired electron and 78% of the atoms' spin on one W, it has 1 W at 2.38 Å and 4 Rb at 3.03 to 3.28 Å, where O had 1 W at 1.78 Å and 4 Rb at 2.90 to 3.07 Å, and lies 0.3 Å off the site. At a charge of −1, it has 4 Rb at 2.92 to 3.09 Å, 1 W at 3.03 Å and 7 O at 3.18 to 3.55 Å, where O had 1 W at 1.78 Å, 7 O at 2.89 to 3.71 Å and 4 Rb at 2.90 to 3.07 Å, and lies 0.5 Å off the site, and one W atom has moved 0.8 Å away from the defect's site. At a charge of −2, with one unpaired electron and 67% of the atoms' spin on one W, it has 4 Rb at 2.96 to 3.08 Å, 1 W at 3.10 Å and 7 O at 3.17 to 3.51 Å, where O had 1 W at 1.78 Å, 6 O at 2.89 to 3.50 Å and 4 Rb at 2.90 to 3.07 Å, and lies 0.6 Å off the site, and one W atom has moved 0.8 Å away from the defect's site.", "At a charge of 0 the defect can capture a hole from the valence-band top, which frees 4.14 eV. The atoms then move, by 4.8 amu^½ Å in mass-weighted distance, and give 1.49 eV to phonons, so the emission peaks at 2.65 eV. Of that relaxation, 0.36 eV is the correction for the cell's size, mostly for the ions' polarisation beyond it. The motion and its forces are only those within the cell. By the forces that set off that motion, the phonons' mean energy is 48 meV, and so the Huang–Rhys factor is 31. That makes the band 0.63 eV wide at half its height in the cold, and 0.74 eV at 300 K. The two states' parabolas cross 1.2 eV up, which is the classical barrier to capture without light. Any error in HSE06's gap passes into these energies. Stiff modes rule the phonons' mean energy, so the Huang–Rhys factor is a lower bound. The hole is taken from its band's edge, though by this method it first traps itself in this crystal, by 0.66 eV, which would lower the zero-phonon line by as much. In our tests in GaN, this method's emission peaks were 0.15 to 0.9 eV too low.", "These numbers aren't settled, and are only for information. With the Fermi level at the valence-band top, the formation energy came out at 14.09 eV at a charge of −2 and 20.59 eV at −3. Counted from the valence-band top, the runs put the level (−1/−2) at 6.15 eV.", "Cl₂ and O₂ are taken as no richer than at 1000 K and 1 bar, and all else is at 0 K. With the Fermi level less than 1.30 eV above the valence-band top its energy is below zero, so it would form until it had pushed the Fermi level back. The supercell's shape and volume were held, and the strain around this Cl reaches its images, so the formation energies may be too high or too low."], "on_the_method": {"known_error": "Twenty donors' levels were 0.15 eV from measured ones on average, but the seven deeper than 0.1 eV were 0.4 off and the worst 1.4; formation energies were 0.5 eV off for Schottky and Frenkel pairs, nearly all in halides, and a like calculation of neutral oxygen vacancies was 0.8 eV off."}}, "run_times": {"this_property": ["Our DFT code, r²SCAN single point (14 atoms, 36 k-points): 11 s on 4 vCPUs (Intel Xeon Platinum 8259CL).", "Our DFT code, HSE06 single point with band energies (14 atoms, 3×3×3 k-mesh, bands at 3 k-points): 88 s on 16 vCPUs (Intel Xeon).", "Our DFT code, r²SCAN single point with band energies (14 atoms, 75 k-points, bands at 4 k-points): 16 s on 4 vCPUs (Intel Xeon 6975P-C).", "Our DFT code, r²SCAN DFPT Γ-point phonons, permittivity and Born charges with their ground state (14 atoms, 36 k-points, further k-points of its own for the field's response): 51 s on 4 vCPUs (Intel Xeon 6975P-C).", "pydefect, finite-size charge corrections, 22 runs: 1 to 4 s each on 4 vCPUs, summing to 50 s.", "Its runs, timed or not, include those on the perfect crystal, and any on an element, but not those behind its hull of competing phases."]}}